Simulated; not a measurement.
{"series": "Ions by the loss of CO from FeBr(CO)ₙ, in the gas", "what_changes": "the number of CO ligands, n", "about": "These values are gathered from the members' own records, and the series may have further members that aren't given here. A pair of members is compared in the methods that have both. The methods disagree on it if two put it in opposite orders, each by more than any stated margin, and it's otherwise too close to tell if one is within that margin. Signs are counted likewise. A percentage is null where the mean size is within the margin. Agreement between methods doesn't show that they're right.", "quantities": [{"quantity": "the threshold at 0 K of dissociative ionisation, in eV", "methods_and_checks": ["A threshold is the least energy that an electron has to bring for the parts at rest, with no barrier or resonance calculated, and a negative one means that the step gives out energy. Single points in PySCF, in a triple-zeta basis with diffuse functions (quadruple zeta for CCSD(T)), on ωB97X-D3(BJ) structures, with a shared spin–orbit shift and, unless the value is vertical, zero-point energy. A member may never have been made. Each ion has the lowest form that any start reached. Other isomers weren't searched for, and may lie lower. The check that follows covers only the members that are marked as within it. On 16 measured thresholds of dissociative ionisation (of halomethanes, three hydrides and three carbonyls), ωB97M-V is off by a mean of 0.25 eV (2.1%), which passes the limit of 3% that was set beforehand, as do its trends."], "members": [{"member": "e⁻ + FeBr(CO) → FeBr⁺ + CO + 2 e⁻", "ωB97M-V": 9.31, "PBE0-D3(BJ)": 9.57, "r²SCAN-D4": 9.99, "B2GP-PLYP-D3(BJ)": 9.74, "CCSD(T)": 9.51}, {"member": "e⁻ + FeBr(CO)2 → FeBr(CO)⁺ + CO + 2 e⁻", "note": "The methods disagree on the spin of FeBr(CO)2: the doublet is lower in r²SCAN-D4 and B2GP-PLYP-D3(BJ), by up to 0.14 eV. The relaxed FeBr(CO)2 is taken as the quartet in every method. In the reference determinant of B2GP-PLYP-D3(BJ), FeBr(CO)2 is a mixture of spins (⟨S²⟩ is 4.08, against 3.75 for a pure quartet), which makes B2GP-PLYP-D3(BJ) less sure.", "ωB97M-V": 8.77, "PBE0-D3(BJ)": 9.04, "r²SCAN-D4": 9.59, "B2GP-PLYP-D3(BJ)": 8.86, "CCSD(T)": 8.83}, {"member": "e⁻ + FeBr(CO)3 → FeBr(CO)2⁺ + CO + 2 e⁻", "note": "The methods disagree on the spin of FeBr(CO)3: the quartet is lower in ωB97M-V, by up to 0.05 eV. The relaxed FeBr(CO)3 is taken as the doublet in every method. ωB97M-V is 0.49 eV from CCSD(T) for this value, so the main value is unsure. Its own record has more doubts.", "ωB97M-V": 8.26, "PBE0-D3(BJ)": 8.67, "r²SCAN-D4": 9.54, "B2GP-PLYP-D3(BJ)": 9.23, "CCSD(T)": 8.74}, {"member": "e⁻ + FeBr(CO)4 → FeBr(CO)3⁺ + CO + 2 e⁻", "note": "ωB97M-V lies 0.52 eV outside the other functionals' range for this value, so the main value is unsure. In smaller compounds of transition metals where it did so, CCSD(T) usually lay towards the others.", "ωB97M-V": 8.35, "PBE0-D3(BJ)": 8.87, "r²SCAN-D4": 9.9, "B2GP-PLYP-D3(BJ)": 9.69}], "agreement": {"margin": 0.05, "all methods": {"on_each_member's_sign": {"agree": 4, "disagree": 0}, "on_each_pair's_order": {"agree": 3, "disagree": 2, "too_close_to_tell": 1}}, "PBE0-D3(BJ) against ωB97M-V": {"on_each_member's_sign": {"agree": 4, "disagree": 0}, "on_each_pair's_order": {"agree": 6, "disagree": 0}, "mean_difference": 0.365, "mean_absolute_difference_as_percent_of_the_mean_size": 4.2, "mean_absolute_difference_in_changes_between_members_as_percent_of_their_mean_size": 25.8}, "r²SCAN-D4 against ωB97M-V": {"on_each_member's_sign": {"agree": 4, "disagree": 0}, "on_each_pair's_order": {"agree": 4, "disagree": 1, "too_close_to_tell": 1}, "mean_difference": 1.08, "mean_absolute_difference_as_percent_of_the_mean_size": 12.5, "mean_absolute_difference_in_changes_between_members_as_percent_of_their_mean_size": 86.0}, "B2GP-PLYP-D3(BJ) against ωB97M-V": {"on_each_member's_sign": {"agree": 4, "disagree": 0}, "on_each_pair's_order": {"agree": 3, "disagree": 2, "too_close_to_tell": 1}, "mean_difference": 0.708, "mean_absolute_difference_as_percent_of_the_mean_size": 8.2, "mean_absolute_difference_in_changes_between_members_as_percent_of_their_mean_size": 120.2}, "CCSD(T) against ωB97M-V": {"on_each_member's_sign": {"agree": 3, "disagree": 0}, "on_each_pair's_order": {"agree": 3, "disagree": 0}, "mean_difference": 0.247, "mean_absolute_difference_as_percent_of_the_mean_size": 2.8, "mean_absolute_difference_in_changes_between_members_as_percent_of_their_mean_size": 40.0}}}, {"quantity": "the threshold at 0 K of dissociative attachment, with the electron on what remains, in eV", "methods_and_checks": ["A threshold is the least energy that an electron has to bring for the parts at rest, with no barrier or resonance calculated, and a negative one means that the step gives out energy. Single points in PySCF, in a triple-zeta basis with diffuse functions (quadruple zeta for CCSD(T)), on ωB97X-D3(BJ) structures, with a shared spin–orbit shift and, unless the value is vertical, zero-point energy. A member may never have been made. Each ion has the lowest form that any start reached. Other isomers weren't searched for, and may lie lower. Thresholds of attachment aren't checked against measurements."], "members": [{"member": "e⁻ + FeBr(CO) → FeBr⁻ + CO", "ωB97M-V": -0.22, "PBE0-D3(BJ)": 0.15, "r²SCAN-D4": 0.43, "B2GP-PLYP-D3(BJ)": 0.32, "CCSD(T)": -0.09}, {"member": "e⁻ + FeBr(CO)2 → FeBr(CO)⁻ + CO", "note": "The methods disagree on the spin of FeBr(CO)2: the doublet is lower in r²SCAN-D4 and B2GP-PLYP-D3(BJ), by up to 0.14 eV. The relaxed FeBr(CO)2 is taken as the quartet in every method. In the reference determinant of B2GP-PLYP-D3(BJ), FeBr(CO)2 is a mixture of spins (⟨S²⟩ is 4.08, against 3.75 for a pure quartet), which makes B2GP-PLYP-D3(BJ) less sure. Its own record has more doubts.", "ωB97M-V": -0.69, "PBE0-D3(BJ)": -0.53, "r²SCAN-D4": -0.42, "B2GP-PLYP-D3(BJ)": -0.53, "CCSD(T)": -0.97}, {"member": "e⁻ + FeBr(CO)3 → FeBr(CO)2⁻ + CO", "note": "The methods disagree on the spin of FeBr(CO)3: the quartet is lower in ωB97M-V, by up to 0.05 eV. The relaxed FeBr(CO)3 is taken as the doublet in every method. The double hybrid lies 0.76 eV outside the other functionals' range for this value. Either side may be wrong, as where one determinant describes a species badly. Its own record has more doubts.", "ωB97M-V": -1.32, "PBE0-D3(BJ)": -1.29, "r²SCAN-D4": -1.24, "B2GP-PLYP-D3(BJ)": -0.48, "CCSD(T)": -1.24}, {"member": "e⁻ + FeBr(CO)4 → FeBr(CO)3⁻ + CO", "note": "The double hybrid lies 0.91 eV outside the other functionals' range for this value. Either side may be wrong, as where one determinant describes a species badly. In the reference determinant of B2GP-PLYP-D3(BJ), FeBr(CO)3⁻ is a mixture of spins (⟨S²⟩ is 3.02, against 2.00 for a pure triplet), which makes B2GP-PLYP-D3(BJ) less sure.", "ωB97M-V": -1.64, "PBE0-D3(BJ)": -1.66, "r²SCAN-D4": -1.66, "B2GP-PLYP-D3(BJ)": -0.73}], "agreement": {"margin": 0.05, "all methods": {"on_each_member's_sign": {"agree": 3, "disagree": 1}, "on_each_pair's_order": {"agree": 5, "disagree": 0, "too_close_to_tell": 1}}, "PBE0-D3(BJ) against ωB97M-V": {"on_each_member's_sign": {"agree": 3, "disagree": 1}, "on_each_pair's_order": {"agree": 6, "disagree": 0}, "mean_difference": 0.135, "mean_absolute_difference_as_percent_of_the_mean_size": 15.0, "mean_absolute_difference_in_changes_between_members_as_percent_of_their_mean_size": 26.6}, "r²SCAN-D4 against ωB97M-V": {"on_each_member's_sign": {"agree": 3, "disagree": 1}, "on_each_pair's_order": {"agree": 6, "disagree": 0}, "mean_difference": 0.245, "mean_absolute_difference_as_percent_of_the_mean_size": 26.4, "mean_absolute_difference_in_changes_between_members_as_percent_of_their_mean_size": 45.0}, "B2GP-PLYP-D3(BJ) against ωB97M-V": {"on_each_member's_sign": {"agree": 3, "disagree": 1}, "on_each_pair's_order": {"agree": 5, "disagree": 0, "too_close_to_tell": 1}, "mean_difference": 0.613, "mean_absolute_difference_as_percent_of_the_mean_size": 63.3, "mean_absolute_difference_in_changes_between_members_as_percent_of_their_mean_size": 52.1}, "CCSD(T) against ωB97M-V": {"on_each_member's_sign": {"agree": 3, "disagree": 0}, "on_each_pair's_order": {"agree": 3, "disagree": 0}, "mean_difference": -0.0233, "mean_absolute_difference_as_percent_of_the_mean_size": 22.0, "mean_absolute_difference_in_changes_between_members_as_percent_of_their_mean_size": 37.3}}}]}